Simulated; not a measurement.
{"formula": "CoIr2", "space_group": "I4/mmm", "property": "altermagnetism and spin splitting", "method": {"name": "r²SCAN", "program": "dft", "known_error": "Its classing of a given order agreed with a second analysis for all 137 antiferromagnets in our tests, so it is as sure as the calculated order and structure."}, "notes": ["The values leave out spin–orbit coupling.", "The remaining notes are on the crystal's structure and ground state.", "r²SCAN puts the magnetic metals Cr, Fe and Co too low in energy beside many of their compounds, so one that has been made can seem unstable, most of all where that element is among its competing phases.", "r²SCAN can give a metal moments that are too large, or that the real one lacks, and can choose the wrong order."], "values": {"is_altermagnet": false, "largest_spin_moment_within_a_sphere_μB": 1.97}, "structure": {"cell": {"a": 2.692, "c": 10.93}, "sites": [["Co", "2a", 0, 0, 0], ["Ir", "4e", 0, 0, 0.3377]], "relaxed_in": "r²SCAN", "starting_structure": "a calculated one from the Alexandria database"}, "ground_state": {"method": "r²SCAN", "program": "dft", "energy_above_hull_meV_per_atom": 49, "magnetic_order": "antiferromagnetic"}, "notes_on_the_results": {"notes": ["In the calculated order, spins are parallel out to 5.38 Å, and opposed in all of the Co–Co pairs at 5.79 Å and in none at 6.02 Å. The real crystal's pattern can be another.", "It isn't an altermagnet, since a translation takes one spin's atoms to the other's, which makes the two spins' bands the same at every k-point. None of the orders that were searched is one."]}}